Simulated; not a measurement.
{"formula": "Pu2F5", "space_group": "Ibam", "property": "magnetic ground state among collinear orders", "method": {"name": "r²SCAN+U (U = 1 eV on Pu)", "program": "dft", "known_error": "Our tests don't give its error for the magnetic order of a compound of Np or Pu, and it can choose the wrong order, or give one to a crystal that really has none."}, "notes": ["The moments are spins alone, and a site's is that within a sphere whose radius is about 0.4 of its atom's shortest bond.", "The values with spin–orbit coupling rest on a further run, with no atom moved and the spins started along c. All the others leave it out. A small change in an actinide's spin doesn't show that the coupling matters little.", "The moments on plutonium are the spins alone, without the orbital moment, which opposes the spin and is usually as large or larger. The real moments on plutonium, and their order, may be quite different, and in many such metals they vanish. With five 5f electrons plutonium's real moment is about 1 μB at most, and with six it is zero, so a larger spin here doesn't mean a larger real moment."], "caution": "Some of these results are doubtful; see the notes after them.", "values": {"magnetic_order": "antiferromagnetic", "kind_of_order_is_decided_in_this_method": false, "net_moment_μB_per_formula_unit": 0.0, "site_moments_μB": {"Pu": [4.9, -4.9]}, "with_spin_orbit": {"sizes_of_spin_moments_μB": {"Pu": 4.74}}, "without_it_on_the_same_k_points": {"sizes_of_spin_moments_μB": {"Pu": 4.9}}, "list_of_orders": [{"order": "the ground state's order (spins opposed in all of the Pu–Pu pairs at 3.95 Å, none at 4.05 Å, all at 4.08 Å and none at 5.26 Å)", "energy_meV_per_magnetic_atom": -2.8}, {"order": "parallel spins", "energy_meV_per_magnetic_atom": 0}, {"order": "spins opposed in half of the Pu–Pu pairs at 3.95 Å, none at 4.05 Å, all at 4.08 Å and none at 5.26 Å", "energy_meV_per_magnetic_atom": 0.7}, {"order": "spins opposed in half of the Pu–Pu pairs at 3.95 Å, half at 4.05 Å, half at 4.08 Å and all at 5.26 Å", "energy_meV_per_magnetic_atom": 1.3}]}, "structure": {"cell": {"a": 6.077, "b": 12.036, "c": 5.258}, "sites": [["Pu", "8j", 0.2431, 0.3778, 0], ["F", "4a", 0, 0, 0.25], ["F", "8g", 0, 0.2405, 0.25], ["F", "8j", 0.1516, 0.5792, 0]], "relaxed_in": "r²SCAN+U (U = 1 eV on Pu)", "starting_structure": "a calculated one from the Alexandria database"}, "ground_state": {"method": "r²SCAN+U", "program": "dft", "energy_above_hull_meV_per_atom": 16}, "notes_on_the_results": {"notes": ["By their coarse meshes of k-points, the list's energies can be several meV off.", "The lowest calculated mixture of competing phases rests on the fitted energy of Pu, with which that metal's compounds can be off by 1 eV for each of its atoms. Alloys and other metal-rich compounds of Pu are left out in r²SCAN+U, and one of them might lower the mixture.", "The magnetic order is undecided, since the lowest states are too close to rank with confidence. One of them has a net moment of 11.0 μB per formula unit, and the values are for another. Spins are opposed in all of the Pu–Pu pairs at 3.95 Å and in none at 4.05 Å. The spins form (110) layers 1.3 to 1.5 Å apart, two up and two down. The pairs that F bridges at over 140° are Pu–F–Pu at 5.26 Å (148°), all parallel.", "This is the lowest state found from 11 collinear starts. The list's distances and energies, per Pu, are from rougher runs with fewer k-points, on the structure relaxed from parallel spins. With the full k-points, and relaxed only where that promised a gain, this state lies 2.8 meV per Pu below parallel spins. Relaxing this order promised next to no gain, so its structure is the one to which the parallel start relaxed. The list leaves out further states, from +2.4 up.", "The electrons with a U may settle in several states, and this is the lowest that a search found in this cell.", "The crystal comes out as a metal with its U, which suits insulators: a U favours moments, and an order of charges or orbitals that would open a gap can be missed."]}}